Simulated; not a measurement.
{"material": "Ni(001) on TiN(110) (rock salt structure)", "family": "metal films on conducting carbides and nitrides", "design": {"metal": "Ni(001)", "substrate": "TiN(110)"}, "interface": "Ni(001) on TiN(110) (rock salt structure)", "metal_structure": "fcc", "model": "A clean film on a clean face, at 0 K. It is strained to a common cell with at least six of its atoms to a layer, and never to a smaller one or a multiple of that, even where the two lattices match, so it usually meets the face at many different sites. The work of adhesion is the work to part them, or twice the metal's surface energy if that is less. The contact angle follows from it by the Young–Dupré equation.", "method": "r²SCAN+rVV10 with PAW at 450 eV, in the DFT code. The learned potential PET-MAD searched for the face's reconstruction and the film's placing, and DFT relaxed the lowest that it found, with the ceramic's lower half held and the film's outer layers rigid. There is no dipole correction. Each material's crystal and surface energy, and an insulator's band edges, were calculated once beforehand, and aren't among this design's timed runs.", "check_against_measurements": {"summary": "The work of adhesion was compared with published wetting, mostly read at second hand (Samsonov 1980, Xiao 1996, Nicholas 1998, Frage 2002, and others). Nearly all is of liquid drops, whose works were divided by 0.78, the median ratio of the liquids' measured tensions to the calculated surface energies. Only six pairs on these crystals were scored, too few for a verdict. Changes between Ag, Cu, Co and Ni on TiN were 0.89 J/m² off, against 1.68 for predicting none. The one change of substrate was 2.7 J/m² off, against a single doubtful angle for Co on ZrN, so the least change is supported only for a change of metal. On TiN and TiC, Ag, Cu, Co and Sn came out 0.5 to 1.2 J/m² too high. Pairs that reacted in the laboratory or were disputed were left out, though some are allowed here, such as Co on TiC. The angle was not scored, and the height is unchecked. Those six are all on the rock salt structure. Two that were found later, Cu on Mo₂C and Ag on Ti₂SnC, were missed by 0.1 and 0.2 J/m². The second was calculated to wet fully, so its value is just twice silver's surface energy. The other structures are unchecked, as are films of Sb, Bi and compounds.", "properties": {"work of adhesion": {"bar": "missed, with an error in a change of 1.30 J/m² where at most 0.45 was allowed, on 4 independent changes where 8 were needed", "least_change_taken_as_resolved": "1.5 J/m²"}}}, "known_limit": "The work to part is the strained film's, while the metal's surface energy is the unstrained one. The contact angle, the cap on the work of adhesion and any interface energy therefore mix the two, and may be biased where the strain changes the film's area by over 5%, as it does in this cell. The size of that bias wasn't calculated.", "warnings": ["The pair was screened for reactions by a potential with no spin, which can miss this metal's."], "work_of_adhesion_J_per_m2": 3.91, "work_to_part_J_per_m2": 3.91, "work_to_part_before_sides_relax_J_per_m2": 4.28, "work_to_part_by_PET_MAD_J_per_m2": 3.79, "given_back_as_sides_relax_J_per_m2": {"film": 0.18, "ceramic": 0.19}, "contact_angle_degrees": 70, "metal_surface_energy_J_per_m2": 2.91, "ceramic_surface_energy_mean_of_both_faces_J_per_m2": 3.23, "first_layer_above_highest_ceramic_atom_angstrom": 1.95, "first_layer_to_nearest_ceramic_atom": {"Ni–Ti": {"least_angstrom": 2.4, "mean_angstrom": 2.51, "film_atoms": 6, "film_atoms_near_the_least": 5, "near_means_within_angstrom": 0.35}, "Ni–N": {"least_angstrom": 1.91, "mean_angstrom": 2.44, "film_atoms": 6, "film_atoms_near_the_least": 3, "near_means_within_angstrom": 0.35}}, "in_the_top_angstrom_of_a_cell_of_the_bare_face": "1 N and 1 Ti", "area_angstrom2": 37.9, "film_principal_strains": [0.0556, -0.0048], "angle_as_laid_between_film_shortest_in_plane_bond_and_face_shortest_repeat_degrees": 35.3, "k_mesh": [5, 4, 1], "structure_relaxed_by_PET_MAD": {"cell_angstrom": [[2.988, 4.225, 0.0], [-5.975, 4.225, 0.0], [0.0, 0.0, 25.41]], "elements": ["Ti", "Ti", "Ti", "N", "N", "N", "Ti", "Ti", "Ti", "N", "N", "N", "Ti", "Ti", "Ti", "N", "N", "N", "Ti", "Ti", "Ti", "N", "N", "N", "Ti", "Ti", "Ti", "N", "N", "N", "Ti", "Ti", "Ti", "N", "N", "N", "Ni", "Ni", "Ni", "Ni", "Ni", "Ni", "Ni", "Ni", "Ni", "Ni", "Ni", "Ni", "Ni", "Ni", "Ni", "Ni", "Ni", "Ni", "Ni", "Ni", "Ni", "Ni", "Ni", "Ni"], "positions_angstrom": [[-1.494, 6.337, 5.639], [-4.482, 6.337, 5.639], [-1.494, 2.112, 5.639], [-1.494, 4.226, 5.5], [-4.482, 4.226, 5.5], [1.494, 4.226, 5.5], [-2.988, 4.225, 6.86], [2.987, 4.225, 6.86], [-0.001, 4.225, 6.86], [-2.988, 6.338, 6.949], [-0.0, 2.112, 6.949], [-0.0, 6.338, 6.949], [-1.494, 6.338, 8.447], [1.494, 2.113, 8.447], [-1.494, 2.113, 8.447], [-1.494, 4.225, 8.447], [-4.482, 4.225, 8.447], [1.494, 4.225, 8.447], [-2.991, 4.227, 9.949], [-0.003, 0.002, 9.944], [-0.003, 4.227, 9.944], [-2.983, 6.338, 9.949], [-0.0, 2.113, 9.953], [-2.993, 2.113, 9.949], [-1.498, 6.338, 11.509], [1.516, 2.124, 11.49], [-1.526, 2.101, 11.492], [-1.497, 4.22, 11.467], [-4.484, 4.228, 11.467], [1.491, 4.224, 11.462], [-2.992, 4.225, 12.892], [-3.0, 8.507, 12.905], [0.003, 4.167, 12.907], [-2.982, 6.367, 12.872], [-0.001, 2.112, 12.853], [-2.995, 2.083, 12.871], [-1.924, 3.634, 14.922], [-0.001, 2.116, 14.734], [-4.056, 4.823, 14.923], [-0.388, 5.822, 14.682], [1.49, 4.228, 14.912], [-2.608, 6.861, 14.683], [-2.217, 5.319, 16.52], [-0.233, 3.915, 16.514], [1.715, 2.444, 16.508], [-3.766, 3.138, 16.52], [-1.724, 1.788, 16.507], [0.225, 0.317, 16.512], [-1.996, 3.524, 18.177], [-0.004, 2.116, 18.177], [-3.988, 4.933, 18.177], [-0.502, 5.637, 18.177], [1.49, 4.228, 18.177], [-2.494, 7.045, 18.177], [-2.245, 5.285, 19.91], [-0.253, 3.876, 19.91], [1.739, 2.468, 19.91], [-3.739, 3.172, 19.91], [-1.747, 1.764, 19.91], [0.245, 0.356, 19.91]]}, "structure_relaxed_by_DFT": {"cell_angstrom": [[2.988, 4.225, 0.0], [-5.975, 4.225, 0.0], [0.0, 0.0, 25.41]], "elements": ["Ti", "Ti", "Ti", "N", "N", "N", "Ti", "Ti", "Ti", "N", "N", "N", "Ti", "Ti", "Ti", "N", "N", "N", "Ti", "Ti", "Ti", "N", "N", "N", "Ti", "Ti", "Ti", "N", "N", "N", "Ti", "Ti", "Ti", "N", "N", "N", "Ni", "Ni", "Ni", "Ni", "Ni", "Ni", "Ni", "Ni", "Ni", "Ni", "Ni", "Ni", "Ni", "Ni", "Ni", "Ni", "Ni", "Ni", "Ni", "Ni", "Ni", "Ni", "Ni", "Ni"], "positions_angstrom": [[-1.494, 6.337, 5.639], [-4.482, 6.337, 5.639], [-1.494, 2.112, 5.639], [-1.494, 4.226, 5.5], [-4.482, 4.226, 5.5], [1.494, 4.226, 5.5], [-2.988, 4.225, 6.86], [2.987, 4.225, 6.86], [-0.001, 4.225, 6.86], [-2.988, 6.338, 6.949], [-0.0, 2.112, 6.949], [-0.0, 6.338, 6.949], [-1.494, 6.338, 8.447], [1.494, 2.113, 8.447], [-1.494, 2.113, 8.447], [-1.494, 4.225, 8.447], [-4.482, 4.225, 8.447], [1.494, 4.225, 8.447], [-2.988, 4.224, 9.97], [0.0, 0.003, 9.965], [-0.002, 4.221, 9.965], [-2.983, 6.34, 9.944], [-0.001, 2.112, 9.945], [-2.994, 2.11, 9.944], [-1.496, 6.338, 11.516], [1.521, 2.12, 11.476], [-1.526, 2.105, 11.475], [-1.496, 4.223, 11.461], [-4.483, 4.226, 11.461], [1.492, 4.225, 11.454], [-2.99, 4.225, 12.882], [-2.997, 8.518, 12.877], [0.005, 4.158, 12.876], [-2.992, 6.363, 12.87], [-0.001, 2.113, 12.846], [-2.986, 2.088, 12.87], [-1.935, 3.624, 14.947], [-0.002, 2.115, 14.751], [-4.044, 4.831, 14.946], [-0.398, 5.793, 14.692], [1.492, 4.226, 14.934], [-2.593, 6.886, 14.692], [-2.212, 5.324, 16.53], [-0.229, 3.909, 16.518], [1.721, 2.446, 16.526], [-3.767, 3.131, 16.529], [-1.725, 1.784, 16.526], [0.225, 0.321, 16.518], [-1.994, 3.523, 18.211], [-0.002, 2.115, 18.211], [-3.986, 4.932, 18.211], [-0.5, 5.636, 18.211], [1.492, 4.228, 18.211], [-2.492, 7.044, 18.211], [-2.243, 5.284, 19.944], [-0.251, 3.876, 19.944], [1.741, 2.467, 19.944], [-3.737, 3.171, 19.944], [-1.745, 1.763, 19.944], [0.247, 0.355, 19.944]]}, "run_times": ["search of a film's placings with PET-MAD (60 atoms): 56 s on 16 vCPUs (AMD EPYC).", "r²SCAN+rVV10 relaxation of a slab, 5 runs (24 to 60 atoms): 37 to 300 s each on 16 vCPUs (AMD EPYC)."]}